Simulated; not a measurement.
{"material": "amorphous Si₀.₆Zn₀.₄O₀.₉₇N₀.₄₂ on GaN", "family": "amorphous insulators on GaN and silicon carbide", "design": {"channel": "GaN", "host": "Si", "guest": "Zn", "share": 0.4, "nitrogen": 0.3}, "what": "band alignment of amorphous Si₀.₆Zn₀.₄O₀.₉₇N₀.₄₂ on GaN(0001)", "method": "The line-up is the mean of 10 stacks in r²SCAN, and the insulator's edges are the median of 6 vibrating cells in dielectric-dependent PBE0. All were quenched with the learned potential PET-MAD. The channel's edges are HSE06's, with spin–orbit coupling. The code is our DFT code, but for the channel's lattice and spin–orbit shift and the permittivity, which are VASP's. The interfaces are abrupt, with no interlayer. A stack has a gap if r²SCAN gives it over 0.3 eV at its one k-point. The others are averaged in, and the barriers are unsound if they are the majority. The optical permittivity is from r²SCAN in VASP.", "check_against_measurements": {"summary": "Barriers for holes were compared with 18 photoemission values from three groups, mostly of simple oxides on GaN. A change of insulator within one group's values was 0.63 eV off, against 1.03 eV for predicting no change, but among the metal oxides alone it was hardly better than predicting no change. Barriers for electrons failed the same check (1.6 eV off, no better than no change), and oxynitrides, the interface's own dipole and the other properties are unchecked.", "properties": {"barrier for holes": {"bar": "missed, with an error in a change of 0.63 eV, where 0.5 was allowed and predicting no change gives 1.03", "least_change_taken_as_resolved": "0.65 eV"}}, "failed": {"barrier for electrons": "an error in a change of 1.63 eV, against a bar of 0.50 and 1.60 for predicting no change"}}, "known_limit": "Against 12 measured cases on GaN and SiC, ten of this method's conduction edges were within about 0.8 eV, as often high as low. MgO's was about 3 eV too low, and that of an oxide of Al and Ti 1.5 eV too high. So a change in the barrier for electrons between insulators was no better than predicting none.", "caveats": ["By our own rule, a cell is partly crystallised if its cations' strongest Bragg peak is over half a perfect crystal's. Glassy ones have 0.15 to 0.4 of it, and some lie between.", "The hybrid's gaps of these glasses can miss those of real films by about 2 eV either way. Silica's is 9.9 eV against a measured 8.9 (Afanas'ev and Stesmans, 2000), and MgO's barriers on GaN are 2.3 eV for holes and 0.1 for electrons, against a measured 1.2 and 2.8 (Supardan and colleagues, 2019)."], "against_photoemission": "This very pair wasn't compared. In the check's SiO₂ on GaN, the barrier for holes is within 0.1 eV of the median of 2 series of measurements (whose values span 1.2 eV). Nitrogen moves the valence edge, and this design may miss by another amount.", "percent_of_stacks_with_a_gap": 70.0, "channel_gap_ev": 3.154, "values": {"electron_barrier_ev": 2.3, "hole_barrier_ev": -0.089, "insulator_gap_ev": 5.365, "density_g_cm3": 3.311, "optical_permittivity": 2.963}, "standard_errors_of_sampling": {"electron_barrier_ev": 0.151, "hole_barrier_ev": 0.145, "insulator_gap_ev": 0.083, "density_g_cm3": 0.025, "optical_permittivity": 0.016}, "partly_crystallised_but_counted_with_the_rest": {"stacks": "0 of 10", "cells_of_the_glass": "0 of 6"}, "definitions": "The barrier for holes is the channel's valence edge less the insulator's, and that for electrons is the insulator's conduction edge less the channel's. By our own rule, the glass's valence edge passes over one filled level for every 20 anions, which in oxides usually puts it 0.2 to 0.7 eV under the highest, and with nitrogen can put it further. Its conduction edge passes over up to as many empty levels that are spread over fewer than ten atoms.", "run_times": ["r²SCAN and HSE06 on the channel's crystal in our DFT code (4 atoms): 11 s on 16 vCPUs (Intel Xeon).", "melt, quench and vibrations of the glass with PET-MAD, 6 runs (127 atoms): 2,992 to 5,861 s each on 4 vCPUs (AMD EPYC).", "r²SCAN relaxation of the glass in our DFT code, 6 runs (127 atoms): 244 to 773 s each on 16 vCPUs (AMD EPYC, Intel Xeon).", "levels of the glass in our DFT code, once with HSE06 and twice with dielectric-dependent PBE0, 6 runs (127 atoms): 293 to 656 s each on 16 vCPUs (AMD EPYC, Intel Xeon).", "melt and quench of the insulator on the channel with PET-MAD, 10 runs (312 atoms): 905 to 1,688 s each on 16 vCPUs (AMD EPYC, Intel Xeon).", "r²SCAN relaxation of the stack in our DFT code, 10 runs (402 atoms): 441 to 1,373 s each on 16 vCPUs (AMD EPYC, Intel Xeon)."]}